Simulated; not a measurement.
{"material": "amorphous SiO₂/largely crystalline HfO₂ with an oxide layer of 75% Lu and 25% Nb", "family": "dipole layers between amorphous silica and largely crystalline hafnia", "design": {"dopant": "Lu", "codopant": "Nb", "share": 25}, "added_cations_1e14_per_cm2": {"Lu": 5.44, "Nb": 1.81}, "method": "Learned potentials made this structure. NEP89 quenched the two films, and PET-MAD relaxed them, and then, with every mass set to 25 u, melted the middle of the stack at 5000 K, held it at 3200 K for 4.5 ps, cooled it to 1400 K in 9 ps and then to 100 K, and relaxed it. r²SCAN at 500 eV (PAW, Γ point, dipole correction) then relaxed it for up to 12 steps, towards 0.12 eV/Å. Atoms tagged 0 stayed where the potentials put them, and those tagged 2 moved as one body. The undoped stacks' and crystalline oxides' values were calculated beforehand in the DFT code, with the same PAW files. A threshold shift is the vacuum step of a blank, which is the same stack with a layer of HfO₂, less this stack's.", "check_against_measurements": "This method missed its check: for six elements, differences between mean shifts were 0.32 V off, where 0.25 was allowed and predicting no change gives 0.44. That supports a large change's direction, and not its size. The other quantities are unchecked. No measured shift was compared for Lu. No measured shift was compared for Nb.", "limits": "There is no silicon channel, gate metal or fixed charge, and the layer was put at the interface by hand. The potentials have no explicit long-range electrostatics. PET-MAD's energies favour large dipoles more than r²SCAN's do, so it probably exaggerates differences between layers. The slab's free faces can set its gap. The melt's height is fixed by an assumed volume for each oxide, which the added thickness mostly repeats.", "note": "This is one small glass. Its step scatters from glass to glass by 0.6 to 1.2 V, depending on the layer, so only the mean of many is a prediction. A state's shares are as the DFT code divides it among the atoms, and another division would give other shares.", "zero_of_the_shifts": "The blank only adds HfO₂ to HfO₂, which should shift nothing, yet its vacuum step lies 0.26 ± 0.05 V from that of the stack with no layer, for an unknown cause. So the zero of these shifts is unsure by about that much, and those from the blank were mostly more negative than the measured ones. This layer's mean shift is negative from the blank and positive from the stack with no layer, so the calculation doesn't show which way it moves a threshold.", "threshold_shift_of_all_cells_V": {"mean": -0.088, "standard_error": 0.078, "cells": 126, "mean_from_the_stack_with_no_layer": 0.186}, "r2SCAN": {"vacuum_step_hafnia_less_silica_eV": -2.703, "slab_gap_eV": 3.361, "highest_filled_state_shares": {"Si": 0.03, "O": 0.92, "Hf": 0.0, "Lu": 0.04, "Nb": 0.0}, "lowest_empty_state_shares": {"Si": 0.0, "O": 0.42, "Hf": 0.57, "Lu": 0.0, "Nb": 0.0}, "threshold_shift_V": 1.23, "largest_force_left_eV_per_angstrom": 0.119, "dopants": {"Lu": {"effective_coordination_number": 5.03, "oxygen_bond_angstrom": 2.214, "share_of_its_oxygens_on_Si": 0.54, "share_of_its_oxygens_on_Hf": 0.43}, "Nb": {"effective_coordination_number": 4.18, "oxygen_bond_angstrom": 1.878, "share_of_its_oxygens_on_Si": 0.33, "share_of_its_oxygens_on_Hf": 0.33}}, "Si_O_Si_bridges": 38, "oxygens_on_one_Si": 21, "O_O_bonds": 0}, "structure_from_the_learned_potentials": {"cell_angstrom": [10.5, 10.5, 29.0], "elements": "Si Si O O O O O Si O O Si O O O Si O O O Si O O Si Si O O O O Si O O O O Si O Si O Si O Si O O O O O Si O Si Si Si O O Si Si O O O O O O Si O O O O O Si O Si Si O Si O O O O Hf O Hf Hf Hf O O O O O O Hf Hf Hf O O O Hf Hf Hf O O O O O Hf O O O O Hf Hf O O Hf O Hf O O O Hf Hf O O O Hf Hf O O Hf O Hf Hf O Hf O Hf O O O O O O O O O O O O O O Lu O Lu Lu O O O Nb O O Lu O O O O O Nb O Lu Lu", "tags": "0001110101000000110010010001101100011110110111111000000001011011000101102221221221121121121221121121222211112222121212121211112221221111111122221111111111111111111111", "positions_angstrom": [[7.484, 8.54, 6.133], [7.099, 0.85, 6.121], [1.597, 6.34, 5.79], [2.227, 3.768, 13.09], [2.322, 3.844, 10.057], [0.473, 8.749, 10.549], [4.735, 9.194, 8.799], [1.854, 8.767, 11.402], [6.748, 2.186, 5.255], [2.914, 1.172, 10.147], [2.865, 2.581, 6.258], [6.34, 3.605, 7.365], [8.898, 7.745, 6.179], [1.711, 3.65, 5.821], [1.023, 4.974, 6.432], [5.766, 0.5, 7.021], [4.587, 4.299, 12.01], [9.838, 4.755, 16.031], [5.43, 6.338, 5.896], [4.28, 2.982, 5.618], [6.865, 3.223, 11.734], [6.027, 9.98, 8.271], [9.657, 0.68, 7.951], [6.159, 3.128, 17.517], [5.428, 6.012, 7.511], [2.886, 7.628, 7.747], [1.308, 4.886, 8.034], [3.827, 3.449, 13.202], [0.838, 6.226, 10.309], [9.919, 5.189, 6.24], [6.555, 0.019, 9.678], [0.859, 1.734, 14.109], [6.574, 5.019, 8.148], [10.076, 2.051, 8.746], [5.82, 3.424, 5.824], [1.698, 7.536, 12.497], [7.558, 1.83, 12.202], [8.634, 9.588, 13.682], [0.834, 2.944, 12.996], [6.456, 7.503, 5.466], [10.123, 4.062, 10.092], [8.75, 7.621, 10.355], [7.07, 8.876, 7.681], [0.571, 2.226, 11.549], [5.649, 3.836, 10.857], [6.29, 4.85, 9.749], [7.955, 5.821, 18.92], [8.046, 8.713, 14.908], [9.992, 2.458, 10.333], [3.097, 2.569, 7.857], [2.08, 8.963, 5.661], [1.762, 10.338, 6.492], [2.645, 7.499, 6.142], [8.332, 1.097, 7.141], [2.472, 10.2, 7.935], [7.482, 9.965, 5.321], [10.321, 6.966, 8.191], [2.967, 8.613, 10.243], [4.007, 6.961, 5.453], [10.239, 7.387, 9.829], [3.559, 9.884, 16.697], [2.395, 1.121, 5.737], [9.369, 10.071, 9.031], [4.803, 2.728, 9.999], [0.201, 0.15, 6.821], [9.241, 6.435, 7.07], [7.943, 5.784, 7.761], [1.034, 4.772, 9.617], [3.154, 8.936, 8.669], [8.712, 1.614, 10.988], [3.209, 2.583, 9.476], [5.884, 4.93, 5.168], [5.567, 4.192, 21.815], [5.569, 7.693, 21.808], [8.095, 0.699, 22.009], [10.465, 7.619, 19.759], [8.092, 7.697, 22.006], [4.31, 0.692, 23.392], [5.572, 0.715, 19.733], [9.56, 4.195, 23.404], [2.84, 7.689, 21.999], [7.22, 4.435, 15.06], [1.074, 7.708, 18.069], [0.32, 0.705, 21.811], [1.37, 5.977, 20.16], [8.685, 7.254, 14.984], [4.312, 4.19, 23.398], [7.919, 2.431, 18.011], [2.606, 9.336, 18.36], [5.6, 2.444, 23.772], [6.874, 6.132, 20.183], [0.316, 4.193, 21.821], [9.561, 7.696, 23.393], [7.877, 9.257, 18.182], [10.459, 4.098, 19.723], [3.161, 2.438, 23.827], [1.43, 9.344, 20.178], [6.746, 9.36, 20.147], [0.352, 9.447, 23.755], [8.872, 2.184, 16.209], [1.729, 9.443, 22.288], [0.318, 7.691, 21.81], [2.844, 0.696, 22.002], [3.162, 9.44, 23.813], [8.702, 7.193, 18.184], [0.291, 0.667, 19.766], [5.388, 4.163, 19.35], [4.449, 3.853, 14.63], [8.411, 5.95, 23.826], [9.564, 0.696, 23.396], [5.571, 0.703, 21.813], [1.725, 2.443, 22.301], [1.237, 4.159, 18.187], [5.6, 9.444, 23.76], [9.5, 2.13, 19.328], [6.977, 5.945, 22.298], [2.594, 2.583, 18.096], [8.092, 4.196, 22.018], [4.224, 2.202, 19.336], [3.162, 5.945, 23.824], [5.263, 7.687, 19.645], [6.979, 9.447, 22.296], [1.402, 2.464, 20.175], [1.508, 6.89, 15.413], [4.871, 8.293, 16.195], [2.809, 2.089, 16.288], [4.309, 7.69, 23.388], [1.724, 5.94, 22.3], [8.413, 9.446, 23.824], [5.456, 4.59, 16.144], [0.351, 5.947, 23.772], [6.976, 2.446, 22.303], [3.773, 7.67, 18.124], [6.521, 5.496, 18.003], [6.179, 8.271, 17.886], [4.198, 9.656, 19.626], [4.295, 5.849, 19.856], [6.462, 8.824, 15.162], [9.507, 9.521, 19.372], [4.734, 6.384, 15.919], [8.413, 2.445, 23.832], [5.6, 5.944, 23.764], [0.352, 2.442, 23.775], [2.841, 4.192, 22.015], [10.095, 3.95, 13.398], [8.35, 1.981, 13.635], [10.103, 6.779, 16.353], [3.93, 4.279, 17.807], [9.679, 0.532, 14.782], [8.238, 9.696, 10.663], [9.367, 5.907, 20.054], [6.724, 2.524, 20.073], [3.714, 8.716, 14.475], [1.97, 8.199, 14.232], [6.57, 0.577, 12.134], [8.715, 9.529, 16.31], [2.636, 5.909, 18.432], [1.038, 9.702, 14.892], [2.482, 9.928, 12.369], [3.925, 1.787, 13.097], [1.582, 0.662, 18.245], [7.008, 0.588, 18.208], [8.885, 3.706, 14.896], [8.646, 4.323, 18.544], [2.756, 0.716, 14.765], [4.386, 0.461, 11.416]]}, "structure_after_r2SCAN": {"cell_angstrom": [10.5, 10.5, 29.0], "elements": "Si Si O O O O O Si O O Si O O O Si O O O Si O O Si Si O O O O Si O O O O Si O Si O Si O Si O O O O O Si O Si Si Si O O Si Si O O O O O O Si O O O O O Si O Si Si O Si O O O O Hf O Hf Hf Hf O O O O O O Hf Hf Hf O O O Hf Hf Hf O O O O O Hf O O O O Hf Hf O O Hf O Hf O O O Hf Hf O O O Hf Hf O O Hf O Hf Hf O Hf O Hf O O O O O O O O O O O O O O Lu O Lu Lu O O O Nb O O Lu O O O O O Nb O Lu Lu", "tags": "0001110101000000110010010001101100011110110111111000000001011011000101102221221221121121121221121121222211112222121212121211112221221111111122221111111111111111111111", "positions_angstrom": [[7.484, 8.54, 6.133], [7.099, 0.85, 6.121], [1.597, 6.34, 5.79], [2.402, 3.739, 12.962], [2.39, 3.851, 10.045], [0.468, 8.761, 10.466], [4.735, 9.194, 8.799], [1.82, 8.803, 11.349], [6.748, 2.186, 5.255], [3.015, 1.153, 10.112], [2.865, 2.581, 6.258], [6.34, 3.605, 7.365], [8.898, 7.745, 6.179], [1.711, 3.65, 5.821], [1.023, 4.974, 6.432], [5.766, 0.5, 7.021], [4.661, 4.376, 11.873], [10.09, 4.815, 15.773], [5.43, 6.338, 5.896], [4.28, 2.982, 5.618], [6.893, 3.177, 11.705], [6.027, 9.98, 8.271], [9.657, 0.68, 7.951], [6.499, 3.211, 17.172], [5.428, 6.012, 7.511], [2.886, 7.628, 7.747], [1.308, 4.886, 8.034], [3.998, 3.422, 13.033], [0.88, 6.229, 10.292], [9.919, 5.189, 6.24], [6.516, 0.017, 9.71], [1.066, 1.725, 13.955], [6.574, 5.019, 8.148], [10.076, 2.051, 8.746], [5.82, 3.424, 5.824], [1.698, 7.518, 12.39], [7.653, 1.822, 12.154], [8.93, 9.606, 13.225], [1.037, 2.899, 12.82], [6.456, 7.503, 5.466], [10.196, 4.055, 10.13], [8.782, 7.57, 10.385], [7.07, 8.876, 7.681], [0.718, 2.128, 11.423], [5.725, 3.823, 10.792], [6.366, 4.865, 9.743], [8.27, 5.886, 18.525], [8.365, 8.662, 14.428], [10.067, 2.449, 10.306], [3.097, 2.569, 7.857], [2.08, 8.963, 5.661], [1.762, 10.338, 6.492], [2.645, 7.499, 6.142], [8.332, 1.097, 7.141], [2.472, 10.2, 7.935], [7.482, 9.965, 5.321], [10.321, 6.966, 8.191], [2.982, 8.644, 10.248], [4.007, 6.961, 5.453], [10.259, 7.357, 9.813], [3.929, 9.945, 16.295], [2.395, 1.121, 5.737], [9.329, 10.08, 9.032], [4.881, 2.706, 9.939], [0.201, 0.15, 6.821], [9.241, 6.435, 7.07], [7.943, 5.784, 7.761], [1.09, 4.771, 9.614], [3.154, 8.936, 8.669], [8.788, 1.634, 10.958], [3.256, 2.58, 9.457], [5.884, 4.93, 5.168], [5.889, 4.251, 21.385], [5.892, 7.751, 21.379], [8.417, 0.758, 21.58], [10.795, 7.691, 19.342], [8.414, 7.756, 21.576], [4.633, 0.751, 22.963], [5.864, 0.748, 19.31], [9.882, 4.254, 22.974], [3.163, 7.748, 21.57], [7.509, 4.526, 14.698], [1.389, 7.804, 17.667], [0.642, 0.764, 21.381], [1.708, 6.046, 19.717], [9.165, 7.288, 14.508], [4.634, 4.249, 22.968], [8.226, 2.464, 17.714], [2.926, 9.393, 17.921], [5.923, 2.503, 23.342], [7.209, 6.227, 19.781], [0.638, 4.251, 21.392], [9.883, 7.754, 22.963], [8.176, 9.308, 17.78], [10.783, 4.17, 19.301], [3.483, 2.497, 23.397], [1.764, 9.41, 19.764], [7.076, 9.396, 19.721], [0.674, 9.506, 23.326], [9.226, 2.206, 15.972], [2.051, 9.502, 21.858], [0.641, 7.75, 21.381], [3.167, 0.754, 21.572], [3.484, 9.499, 23.384], [9.014, 7.253, 17.781], [0.624, 0.723, 19.345], [5.689, 4.203, 18.954], [4.709, 3.815, 14.412], [8.733, 6.009, 23.396], [9.886, 0.755, 22.966], [5.894, 0.761, 21.383], [2.047, 2.501, 21.871], [1.532, 4.215, 17.754], [5.922, 9.502, 23.33], [9.83, 2.202, 18.989], [7.299, 6.004, 21.868], [2.908, 2.65, 17.684], [8.414, 4.254, 21.588], [4.548, 2.24, 18.926], [3.484, 6.004, 23.394], [5.582, 7.723, 19.196], [7.301, 9.506, 21.866], [1.744, 2.526, 19.753], [1.955, 6.818, 15.254], [5.197, 8.311, 15.749], [3.111, 2.123, 15.905], [4.632, 7.749, 22.958], [2.046, 5.998, 21.87], [8.736, 9.505, 23.394], [5.779, 4.643, 15.794], [0.673, 6.006, 23.342], [7.299, 2.505, 21.873], [4.091, 7.738, 17.697], [6.825, 5.591, 17.618], [6.499, 8.329, 17.436], [4.516, 9.703, 19.204], [4.612, 5.907, 19.415], [6.776, 8.624, 14.605], [9.838, 9.6, 18.933], [4.994, 6.41, 15.567], [8.735, 2.504, 23.402], [5.922, 6.003, 23.335], [0.675, 2.501, 23.345], [3.163, 4.25, 21.585], [10.302, 3.931, 13.154], [8.496, 1.986, 13.545], [10.45, 6.824, 16.007], [4.242, 4.312, 17.416], [9.904, 0.521, 14.519], [8.32, 9.64, 10.736], [9.701, 5.981, 19.644], [7.042, 2.556, 19.683], [3.983, 8.722, 14.089], [2.216, 8.189, 14.048], [6.709, 0.538, 12.139], [8.889, 9.518, 15.861], [2.941, 5.972, 17.923], [1.254, 9.616, 14.859], [2.373, 9.93, 12.378], [4.132, 1.78, 12.857], [1.908, 0.717, 17.831], [7.302, 0.632, 17.802], [9.147, 3.728, 14.654], [8.919, 4.369, 18.21], [2.991, 0.664, 14.448], [4.671, 0.43, 11.131]]}, "run_times": ["melt and quench of 2 cells with the learned potential PET-MAD, 64 runs (166 atoms): 3,004 to 6,030 s each on 4 vCPUs (AMD EPYC).", "r²SCAN relaxation, 127 runs (166 atoms): 113 to 1,209 s each on 16 vCPUs (AMD EPYC, Intel Xeon).", "HSE06 single point, 4 runs (166 atoms): 428 to 587 s each on 16 vCPUs (AMD EPYC)."]}